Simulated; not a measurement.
{"formula": "Y3Ge4", "space_group": "Cmcm", "property": "dilute substitutional solute", "of": {"solute": "W"}, "method": {"name": "r²SCAN supercell, relaxed in a fixed cell and corrected for its strain", "program": "dft", "known_error": "In pure non-magnetic metals, plain r²SCAN missed 22 measured heats of solution by 0.13 eV on average and up to 0.5, 32 changes of volume by 0.6 Å³ and up to 3.8, with transition metals' the worst, and 18 bindings with a vacancy by 0.07 eV and up to 0.2, and all three heats at saturation were 0.3 to 0.7 eV too high; no compound was checked."}, "notes": ["One atom of W took the place of one of Y or Ge in a supercell of 70 atoms that repeats every 10.7 Å, and the atoms were relaxed in the fixed cell. Each of five unlike sites was calculated.", "An element's sites are numbered in the order in which the structure lists them."], "structure": {"cell": {"a": 4.076, "b": 10.673, "c": 14.266}, "sites": [["Y", "4c", 0, 0.0459, 0.25], ["Y", "8f", 0, 0.3308, 0.0966], ["Ge", "4a", 0, 0, 0], ["Ge", "4c", 0, 0.7729, 0.25], ["Ge", "8f", 0, 0.3797, 0.6091]], "relaxed_in": "r²SCAN", "starting_structure": "a calculated one from the Materials Project"}, "values": {"heat_of_solution_from_its_element_eV": null, "heat_of_solution_at_saturation_eV": null, "change_of_volume_Å3_per_solute_atom": null}, "ground_state": {"method": "r²SCAN", "program": "dft", "energy_above_hull_meV_per_atom": 1, "magnetic_order": "none"}, "notes_on_the_results": {"notes": ["With the W on Y1, a check fails. Of the 50 atoms over 5.0 Å away, it moves 4 by more than the 0.5 Å that is allowed. The largest such move is Ge's 0.59 Å, so the supercell may be too small for it, or the crystal unstable. So the numbers below are only as calculated, and none counts as a value.", "Its heat of solution on Y1 is 1.74 eV, counted from bcc W (space group Im-3m). That is for the growth of the host that favours the solute most, with a chemical potential, counted from the element at 0 K, of −1.73 eV for Y, in equilibrium with solid Y₂Ge₃ from our own calculations and solid YGe from the Materials Project. The heat would be 2.30 eV on Ge1, 2.57 eV on Y2, 3.34 eV on Ge3 and 4.36 eV on Ge2, in the growth that favours each. None of the compounds of W that were calculated would form first in that growth, so the heat at saturation is the same. The higher the heat at saturation, the less dissolves.", "With the W on Y1, relaxing moves the nearest atoms: 7 Ge by between 0.44 Å inwards and 0.02 Å outwards. The W ends 0.25 Å off the site, and as nearest neighbours has 7 Ge at 2.68 to 3.00 Å. By the cell's stress and the host's bulk modulus, each atom of W would shrink the crystal by 17.8 Å³, or 80% of a mean atom's volume. For the fixed cell's strain, 0.03 eV has been taken off its energy there. For a large misfit, larger cells changed the heats by up to 0.2 eV in our three tests, and may change them by more. The solute is set against the supercell relaxed without it, which lies 0.14 eV under the undistorted crystal. The W has next to no moment.", "On Ge1 the W would change the volume by −7.6 Å³, and has 4 Ge at 2.70 Å and 4 Y at 3.07 Å. On Y2 it would change the volume by −19.7 Å³, and has 8 Ge at 2.78 to 2.94 Å. On Ge3 it would change the volume by +12.0 Å³, and has 3 Ge at 2.47 to 2.55 Å and 6 Y at 2.94 to 3.10 Å. On Ge2 it would change the volume by +6.5 Å³, and has 2 Ge at 2.51 Å and 7 Y at 2.98 to 3.11 Å.", "No site between the atoms was calculated. Each cell was relaxed again after the W had been pushed 0.3 Å off its place, so that no symmetry could hold it. That lowered the cell's energy by 0.13 eV for the lone W on Ge1 and 0.03 eV for the lone W on Y2, and the results above are for those forms. A lower form may still have been missed. Zero-point motion and the entropy of vibrations are left out."]}, "run_times": {"this_property": ["Choice of a supercell: 2 s on 16 vCPUs (Intel Xeon).", "r²SCAN single point, 23 runs: from 44 s (14 atoms, 480 k-points) to 7.6 min (70 atoms, 18 k-points, spin-polarised) on 16 vCPUs (AMD EPYC), summing to 68 min.", "r²SCAN relaxation in a fixed cell, 17 runs (70 atoms, 18 k-points): from 27 s (4 steps) to 4.9 min (13 steps) on 16 vCPUs (AMD EPYC), summing to 38 min.", "Together these used 28 vCPU-hours.", "Its runs, timed or not, include those on the perfect crystal, but not any shared ones behind its elements' energies and its competing phases."]}}